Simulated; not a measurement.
{"formula": "Ba2CaLa", "space_group": "P4mm", "property": "Bader charges", "method": {"name": "r²SCAN, with Bader's analysis of the density", "program": "our DFT code", "known_error": "In our tests on over 100 crystals, our DFT code's and VASP's mean charges of an element differed by 0.01 e in the median, and by about 0.3 e at most, in perchlorates, where our DFT code's match a calculation with all the electrons."}, "notes": ["A Bader charge is not an oxidation state: in a salt it's usually smaller, and in an alloy it also counts how the atoms share the space.", "Our own script averages the atoms' charges, and gives any maximum of the density on a bond between two like atoms of a non-metal or metalloid to those atoms.", "The remaining notes are on the crystal's structure and ground state.", "r²SCAN can give a metal moments that are too large, or that the real one lacks, and can choose the wrong order."], "caution": "Some of these results are doubtful; see the notes after them.", "values": {"mean_charges_e": null}, "structure": {"cell": {"a": 4.439, "c": 10.753}, "sites": [["Ba", "1a", 0, 0, 0], ["Ba", "1b", 0.5, 0.5, 0.3265], ["Ca", "1a", 0, 0, 0.5721], ["La", "1b", 0.5, 0.5, 0.7594]], "relaxed_in": "r²SCAN", "starting_structure": "a calculated one from the Alexandria database"}, "ground_state": {"method": "r²SCAN", "program": "our DFT code", "energy_above_hull_meV_per_atom": 82, "magnetic_order": "ferromagnetic"}, "notes_on_the_results": {"notes": ["A run for this analysis departs from the ground state's: the energy differs by over 25 meV per atom and a moment differs by 0.42 μB. So one of the two isn't converged, or they are in different states. For that reason its figures, which follow, don't count as the crystal's values.", "Bader charges, in e, as each element's mean: Ba +0.47, Ca +0.31 and La −1.25.", "The atoms' regions have mean volumes, in Å³, of: Ba 51.4, Ca 37.3 and La 71.7."]}, "run_times": {"this_property": ["Our DFT code, r²SCAN single point with Bader charges, 2 runs (4 atoms, 1,024 k-points, spin-polarised): 4.6 to 5.2 min each on 4 vCPUs (Intel Xeon)."]}}